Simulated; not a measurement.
{"step": "CH3CH2CH3* → CH3CH2CH2* + H*", "face": "tetragonal MoSi₂(110)", "about": "Part of a network of reactions for the thermal atomic layer deposition of MoSi2 on itself. The slab was cut from the crystal at rev-vdW-DF2's lattice (a = 3.215, c = 7.867 Å), and is 6.8 Å thick, with its lowest 50% of atoms held and Mo and Si outermost. In rev-vdW-DF2 its surface energy is 8% above that of the lowest face that was tried, (112), at chemical potentials midway between those of the film's equilibria with its two neighbouring solids. In rev-vdW-DF2's tests of this slab with Cl, CO and an adatom, a finer k-mesh than the energies' moved an energy of adsorption by up to 0.005 eV (0.2%), a wider cell (where the site was the same) by 0.007 eV (0.3%), and more held layers by 0.04 eV (2.1%), where the percentages are of those energies' mean size. The film is taken to be this form of the crystal, though it may grow in another, or be amorphous.", "method": "Plane-wave PAW DFT in our DFT code. rev-vdW-DF2 made the structures and vibrations, from starts that learned potentials proposed, and r²SCAN+rVV10, optB88-vdW and RPBE are single points on those structures. optB88-vdW is close kin to rev-vdW-DF2, so their agreement shows little, and RPBE has no dispersion, so it binds large fragments too weakly. A star marks what is adsorbed. Each fragment is alone in its cell on a clean face, where a film that grows is crowded and rough. Energies are electronic, with no zero-point energy unless they say so. The slab is Mo28Si56, with its lowest 42 atoms held, in a cell of 1.25 nm² by 25 Å, with a dipole correction. Its k-mesh is 2×2 shifted for structures and 3×3 for energies, which are extrapolated from a Gaussian smearing of 0.2 eV. Each energy had a search for lower electronic states. rev-vdW-DF2's also tested for a magnet, and the other methods have spin only where it found one. Wavenumbers are with the slab held still, so by the reduced mass the stretch of a bond to one of its atoms is too low, by up to about half where that atom is much the lighter. Reactants and products are each at their lowest found, and apart, from runs that aren't among those timed here. Free molecules and solids were relaxed in rev-vdW-DF2 too, in cells and meshes of their own, and each method has one cutoff for them and the slab. Atoms count as bonded within 1.22 times the sum of their covalent radii plus 0.1 Å, and hollows of different stacking aren't told apart.", "search": "The learned potential PET-MAD began 18 scans and 40 guesses with the bonds half made, and refined the lowest, which it also tried at 24 other places. Another learned potential climbed from 32 copies of the lowest tops. DFT tried 4 of the lowest paths, and a lower one may exist. Moves between sites and conformers are taken to be faster than the step. One calculator jumped between all these structures, which is the likely cause of any warning on its trajectory's energy.", "known_errors": ["Against 15 barriers of small molecules on Ru, Rh, Ir and NiAl, derived from measurements (three are those of functionals that match molecular beams, one of them RPBE), the mean absolute error was 0.41 eV (46% of the mean size) in rev-vdW-DF2, 0.50 (55%) in r²SCAN+rVV10, 0.35 (39%) in optB88-vdW and 0.16 (18%) in RPBE. On average rev-vdW-DF2 put the 7 from the gas 0.56 eV (77%) too low, the 5 splittings on the surface 0.29 eV (31%) too low and the 3 recombinations 0.28 eV (22%) too high. In rev-vdW-DF2, 29 differences between them of over 0.2 eV (0.87 on average) were 58% off, and 86% had the right sign. So rev-vdW-DF2 missed our pass mark (0.2 eV and 25%, with differences under 50% off and 85% right in sign). RPBE met it. Trends between faces are barely tested. No measured case had a halogen, a precursor or a large ligand, or was on Mo or a silicide.", "A random 162 steps were searched again on PET-MAD alone, about three times as hard and from another seed. In rev-vdW-DF2 its top was over 0.1 eV lower (about 14% of a typical barrier) in 24, and that much higher in 11. Only 10 of the lower ones were converged saddles that lead to the products, and those were at most 0.5 eV lower.", "As a test of the program alone, VASP made r²SCAN+rVV10 single points on the same structures for 1099 steps of smaller fragments without spin. Its barriers differed from our DFT code's by a mean 0.004 eV (0.6% of their mean size), and by at most 0.03."], "outcome": "The top is a saddle that was converged on DFT's forces, with a negative curvature along its mode. DFT relaxations from its two sides gave the structures before and after it. Those could stop at 0.05 eV/Å, so either may be a shelf and no true minimum.", "top_above_the_reactants_eV": {"rev-vdW-DF2": 1.0, "r²SCAN+rVV10": 1.09, "optB88-vdW": 1.08, "RPBE": 1.23, "range": "0.23 eV, 21% of their mean size (0.09 eV without RPBE)"}, "top_above_the_free_molecule_eV": {"rev-vdW-DF2": 0.51, "r²SCAN+rVV10": 0.57, "optB88-vdW": 0.53, "RPBE": 1.37, "range": "0.86 eV, 115% of their mean size (0.06 eV without RPBE)", "signs": "agree"}, "reaction_energy_eV": {"rev-vdW-DF2": 0.33, "r²SCAN+rVV10": 0.39, "optB88-vdW": 0.32, "RPBE": 0.66, "range": "0.34 eV, 80% of their mean size (0.07 eV without RPBE)", "signs": "agree"}, "rates": {"about": "By transition-state theory, at kT/h over the highest in free energy of the top and the two sides, with no tunnelling, diffusion or count of equivalent paths. Where two fragments meet, a constant is per site, and is to be multiplied by both coverages. The adsorbate's atoms vibrate harmonically on a rigid slab, with imaginary modes and those under 50 cm⁻¹ raised to that, which understates the entropy of what is loosely bound.", "°C": [200, 300, 400], "forward": {"rev-vdW-DF2_zero_point_change_to_the_top_eV": -0.14, "rev-vdW-DF2_prefactor_over_the_top_at_300_°C_per_s": "7.1e+11", "log10_rate_constant_per_s": {"rev-vdW-DF2": [2.6, 4.2, 5.4], "r²SCAN+rVV10": [1.7, 3.5, 4.8], "optB88-vdW": [1.8, 3.6, 4.9], "RPBE": [0.2, 2.2, 3.7], "range": [2.4, 2.0, 1.7], "range_without_RPBE": [0.9, 0.7, 0.6]}}, "backward": {"rev-vdW-DF2_zero_point_change_to_the_top_eV": 0.0, "rev-vdW-DF2_prefactor_over_the_top_at_300_°C_per_s": "2.9e+13", "log10_rate_constant_per_s": {"rev-vdW-DF2": [6.3, 7.6, 8.5], "r²SCAN+rVV10": [6.0, 7.3, 8.3], "optB88-vdW": [5.4, 6.8, 7.8], "RPBE": [7.4, 8.5, 9.2], "range": [2.0, 1.7, 1.4], "range_without_RPBE": [0.9, 0.8, 0.7]}}, "from_the_gas": {"about": "Of an ideal gas that is trapped at every collision, and then either leaves or takes this step, on 15 sites a nm².", "collisions_per_site_and_s_at_10_Pa": [12000.0, 11000.0, 10000.0], "log10_chance_per_collision": {"rev-vdW-DF2": [-7.8, -7.0, -6.3], "r²SCAN+rVV10": [-8.4, -7.5, -6.7], "optB88-vdW": [-8.0, -7.1, -6.5], "RPBE": [-17.0, -14.5, -12.7], "range": [9.2, 7.5, 6.4], "range_without_RPBE": [0.6, 0.5, 0.4]}}}, "in_rev-vdW-DF2": {"apart": {"CH3CH2CH3*": "H to 1 Mo", "CH3CH2CH2*": "C to 1 Si; H to 1 Mo", "H*": "H to 1 Mo"}, "along_the_path": {"before": {"eV_against_the_top_on_the_structures_mesh": -0.96, "parting_C8–H11_Å": 1.13, "bonded": "H to 1 Mo"}, "top": {"eV_against_the_top_on_the_structures_mesh": 0.0, "parting_C8–H11_Å": 1.75, "bonded": "C to 1 Mo; H to 1 Mo and 1 Si"}, "after": {"eV_against_the_top_on_the_structures_mesh": -0.12, "parting_C8–H11_Å": 2.34, "bonded": "C to 1 Mo; H to 1 Mo and 1 Si"}}, "at_the_top": {"bonds_to_the_slab_Å": {"C8–Mo(s)": [2.43], "H11–Mo(s)": [1.78], "H11–Si(s)": [1.89]}, "own_bonds_Å": {"C1–C5": 1.53, "C5–C8": 1.53}, "bader_charge_e": -0.49, "bader_charges_e": {"C1": 0.02, "C5": 0.06, "C8": -0.22}, "work_function_eV": {"clean": 4.45, "with_it": 4.33}, "d_band_centre_of_the_bonded_atoms_when_clean_eV": -0.11, "largest_move_of_a_slab_atom_Å": 0.09, "wavenumbers_cm-1": "688i 38 60 94 151 179 246 347 385 553 709 768 859 963 989 1045 1112 1166 1246 1309 1355 1400 1418 1437 1440 1683 2881 2898 2913 2944 2967 3001 3002", "structure_Å": "C1 0.00 0.00 3.52; H2 -0.81 -0.62 3.93; H3 0.36 -0.49 2.60; H4 0.83 -0.02 4.24; C5 -0.48 1.43 3.26; H6 -0.69 1.90 4.24; H7 0.35 2.02 2.82; C8 -1.73 1.54 2.40; H9 -2.52 0.87 2.76; H10 -2.13 2.56 2.46; H11 -1.31 0.28 1.27; Mo(s) -1.60 1.47 -0.03; Si(s) -0.79 -1.02 0.00"}}, "notes": ["In RPBE the reactant lies above the free molecule at this structure, so that method's rates here mean little.", "No barrier was sought between the gas and its adsorbed state."], "run_times": ["a search for a fragment's poses with the learned potential PET-MAD (95 atoms): 554 s on 16 vCPUs (AMD EPYC).", "a search for a step's saddles with the learned potential PET-MAD (95 atoms): 1,298 s on 16 vCPUs (AMD EPYC).", "rev-vdW-DF2 search for a saddle and its ends in our DFT code, with the learned potential PET-MAD choosing the steps, 2 runs (95 atoms): 927 to 1,643 s each on 16 vCPUs (Intel Xeon).", "rev-vdW-DF2 relaxation of a slab in our DFT code (84 atoms): 23 s on 16 vCPUs (AMD EPYC).", "rev-vdW-DF2 single point on a slab in our DFT code, with a search for lower electronic states, 3 runs (84 to 95 atoms): 23 to 313 s each on 16 vCPUs (AMD EPYC).", "r²SCAN+rVV10 single point on a slab in our DFT code, with a search for lower electronic states, 2 runs (84 to 95 atoms): 89 to 376 s each on 16 vCPUs (AMD EPYC, Intel Xeon).", "optB88-vdW single point on a slab in our DFT code, with a search for lower electronic states, 2 runs (84 to 95 atoms): 34 to 68 s each on 16 vCPUs (AMD EPYC, Intel Xeon).", "RPBE single point on a slab in our DFT code, with a search for lower electronic states, 2 runs (84 to 95 atoms): 37 to 60 s each on 16 vCPUs (AMD EPYC).", "searches for saddles and their ends with a learned potential, and not DFT (95 atoms): 23 s on one shared H100.", "rev-vdW-DF2 force constants of an adsorbate by finite differences in our DFT code, 2 runs (95 atoms): 474 to 791 s each on 16 vCPUs (AMD EPYC, Intel Xeon)."]}